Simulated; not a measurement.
{"formula": "Cr", "space_group": "Im-3m", "property": "the elastic constants, and the bulk, shear and Young's moduli", "method": {"name": "small strains, starting from the crystal as relaxed in revPBE+D3", "program": "our DFT code", "run_in": "revPBE+D3", "as_run": ["Our DFT code strained the relaxed crystal, in revPBE+D3."], "in_general": "The cell is strained slightly along each independent direction, its atoms are relaxed, and the elastic constants are read from the stresses, in the ground state's own method and magnetic order. The moduli are Hill's means for a dense polycrystal at 0 K. They say how a perfect crystal gives at first, and nothing of when it yields or breaks. Our DFT code, VASP or ABINIT gives the forces and stresses, and our own scripts fit the constants to them. Outside our DFT code they also relax the atoms, and they correct VASP's stress for its cutoff."}, "notes": ["Our DFT code strained the relaxed crystal, in revPBE+D3."], "structure": {"cell": {"a": 2.823}, "sites": [["Cr", "2a", 0, 0, 0]], "relaxed_in": "revPBE+D3", "starting_structure": "a measured one from the Crystallography Open Database"}, "values": {"bulk_modulus_in_GPa": 220, "shear_modulus_in_GPa": 145, "Young's_modulus_in_GPa": 357}, "notes_on_the_results": {"notes": ["Elastic constants in GPa (atoms relaxed under strains of about 2%): C₁₁ = 496, C₁₂ = 82.1, C₄₄ = 114.", "A polycrystal, by Hill's mean: bulk modulus 220 GPa, shear modulus 145 GPa, Young's modulus 357 GPa, Poisson's ratio 0.23."]}, "run_times": {"this_calculation": ["Our DFT code, revPBE+D3 relaxation in a fixed cell for the elastic constants, 2 runs (2 atoms, 29×29×29 k-mesh, spin-polarised, 1 step): 11 to 12 s each on 16 vCPUs (AMD EPYC).", "Our DFT code, revPBE+D3 relaxation in a fixed cell for the elastic constants (2 atoms, 29×29×29 k-mesh, spin-polarised, 1 step): 8 s on 4 vCPUs (AMD EPYC).", "Together these used 6.7 vCPU-minutes."]}}